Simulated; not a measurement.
{"material": "LaAg3Al2", "space_group": "P6/mmm (191)", "method": "Plane-wave PAW DFT in our DFT code, on a perfect, fully ordered crystal, which may really be disordered, or stable only at another pressure or temperature. The main method, r²SCAN, relaxed it at 0 K within its space group, and searched its primitive cell for a lower electronic or magnetic state. Its Fermi surface is in r²SCAN, PBEsol, LAK (the meta-GGA of Lebeda, Aschebrock and Kümmel), HSE06 and r²SCAN with spin–orbit coupling, all from that structure and any moments, with no further search. Spin–orbit coupling is left out unless it's named. The interpolated bands were cut into sheets at a row of energies, for a thermal mean at 295 K, and Chambers's formula was summed over the electrons' semiclassical orbits on them, without magnetic breakdown. Except in any section on phonons, the scattering isn't calculated. Every state is assumed to have either the same mean free path λ or the same relaxation time, whose size then cancels from the weak-field Hall coefficient. In r²SCAN with spin–orbit coupling the sheets are the program's coarser ones, since the run with the usual ones failed. The Hall tensors for assumed scattering in r²SCAN with spin–orbit coupling, at 295 K, and any bands' parts of them, come instead from further runs, in which our own code summed the weak-field limit of Chambers's formula over the sheets' triangles, with no orbits. Those sheets were cut at the usual accuracy, though in r²SCAN with spin–orbit coupling without the program's optional refinement.", "definitions": "The Hall tensor R is that of E = (R B) × J, and is negative for electrons. Its mean is a third of its trace. The Hall density is 1/|eR|, from that mean, and counts the carriers only for a single round pocket. ρλ is the resistivity times an equal path, and its mean is that of the mean conductivity. The Hall mobility is the size of the mean R over the mean resistivity, so in an anisotropic metal it mixes directions. It's left out where the anisotropy is extreme, or puts it above the mobility for every choice of axes. The ballistic conductance is per area of the named plane. x lies along a, y in the plane of a and b, and z at right angles to both.", "tests": "Our tests, as shares of a Hall tensor's largest component (or of 0.5e-10 m³/C, if that is more), for assumed scattering: in the main method, finer meshes and sheets moved about 4,000 metals' tensors at 0 K by a median 0.3%, about one in 100 by over 10%, and the worst by 56%. Our own sum over the triangles stands in for the orbits where the usual sheets failed, where ρλ differs over tenfold between directions, or where the tensors at 0 and 295 K lie very far apart. In PBEsol, VASP with BoltzTraP2 repeated 131 cells of up to 8 atoms within a median 2.5% for equal paths and 5% for equal times, though a tenth were over about 20% off, and the worst 73%. The finer settings moved the mean transverse magnetoresistance at 100 T nm by a median 0.3% of itself and up to 20%, where it's over 0.001%. HSE06's k-mesh is twice as coarse as the others', and neither it nor the phonons' meshes were tested.", "lab_check": "Our Hall coefficients missed their lab check, which was fixed beforehand for equal paths. In 15 nonmagnetic compounds at room temperature, two of them silicides and none an aluminide, the main method's differed from the measured ones by a median 59%, with one sign wrong, and 5 of 14 elements' signs were wrong too. For equal times the compounds' differed by 57%, with no sign wrong. With the phonons' own scattering they differed by 39%, with no sign wrong, in the 14 that gave a value. Most of the measurements are of films or were read off figures, and three doubtful ones were left out. Other studies of three of our worst misses, which we looked for only afterwards, differ from those used by up to tenfold and lie nearer to ours, so these figures may overstate our errors up to twofold.", "doubts": ["Some of these results are doubtful; see the notes after them."], "with_the_phonons'_scattering": "Its phonons weren't calculated, so its stability is unchecked too.", "Hall_coefficient_at_295_K_for_assumed_scattering_1e-10_m3_C": {"r²SCAN": {"equal_mean_free_paths": {"field along a": 1.46, "field along c": 3.41, "mean": 2.11}, "equal_relaxation_times": {"field along a": 0.063, "field along c": 5.21, "mean": 1.78}}, "PBEsol": {"equal_mean_free_paths": {"field along a": 1.4, "field along c": 3.53, "mean": 2.11}, "equal_relaxation_times": {"field along a": -0.31, "field along c": 5.23, "mean": 1.54}}, "LAK": {"equal_mean_free_paths": {"field along a": 1.34, "field along c": 3.49, "mean": 2.06}, "equal_relaxation_times": {"field along a": 0.17, "field along c": 5.17, "mean": 1.84}}, "HSE06": {"equal_mean_free_paths": {"field along a": 1.45, "field along c": 3.48, "mean": 2.13}, "equal_relaxation_times": {"field along a": 0.144, "field along c": 5.38, "mean": 1.89}}, "r²SCAN with spin–orbit coupling": {"equal_mean_free_paths": {"field along a": 1.38, "field along c": 3.33, "mean": 2.03}, "equal_relaxation_times": {"field along a": 0.116, "field along c": 5.39, "mean": 1.88}}}, "its_mean_for_equal_paths": {"sign": "All 5 methods with a value have it positive, though they share that assumption.", "range_across_methods_1e-10_m3_C": 0.1, "as_percent_of_their_mean_size": 4.8}, "from_that_mean": {"r²SCAN": {"sign": "as of holes", "Hall_density_1e22_per_cm3": 2.96, "Hall_density_per_atom": 0.6, "Hall_mobility_for_each_nm_of_path_cm2_V_s": 1.46}, "PBEsol": {"sign": "as of holes", "Hall_density_1e22_per_cm3": 2.96, "Hall_density_per_atom": 0.599, "Hall_mobility_for_each_nm_of_path_cm2_V_s": 1.47}, "LAK": {"sign": "as of holes", "Hall_density_1e22_per_cm3": 3.04, "Hall_density_per_atom": 0.615, "Hall_mobility_for_each_nm_of_path_cm2_V_s": 1.41}, "HSE06": {"sign": "as of holes", "Hall_density_1e22_per_cm3": 2.93, "Hall_density_per_atom": 0.594, "Hall_mobility_for_each_nm_of_path_cm2_V_s": 1.48}, "r²SCAN with spin–orbit coupling": {"sign": "as of holes", "Hall_density_1e22_per_cm3": 3.07, "Hall_density_per_atom": 0.623, "Hall_mobility_for_each_nm_of_path_cm2_V_s": 1.39}}, "by_band_in_r²SCAN_for_equal_paths": {"about": "The bands near the Fermi level, upwards in energy, but for those with next to no part. Two that a screw axis sticks together on a face of the zone count as one.", "bands": [{"percent_of_the_conductivity": 1.8, "part_of_the_mean_Hall_coefficient_1e-10_m3_C": 0.538}, {"percent_of_the_conductivity": 11.3, "part_of_the_mean_Hall_coefficient_1e-10_m3_C": 1.28}, {"percent_of_the_conductivity": 43.5, "part_of_the_mean_Hall_coefficient_1e-10_m3_C": 1.81}, {"percent_of_the_conductivity": 43.3, "part_of_the_mean_Hall_coefficient_1e-10_m3_C": -1.52}]}, "magnetoresistance": {"about": "The rise of the resistivity in a field, in % and to no finer than 0.001, for equal paths. It depends only on the field times the path. A mean is over fields and currents along x, y and z. These values have no lab check.", "transverse_mean": {"r²SCAN": {"100 T nm": 1.9, "1000 T nm": 51.0}, "PBEsol": {"100 T nm": 1.9, "1000 T nm": 50.0}, "LAK": {"100 T nm": 2.1, "1000 T nm": 53.0}, "HSE06": {"100 T nm": 2.0, "1000 T nm": 50.0}, "r²SCAN with spin–orbit coupling": {"100 T nm": 1.8, "1000 T nm": 50.0}}, "longitudinal_mean": {"r²SCAN": {"100 T nm": 0.93, "1000 T nm": 18.0}, "PBEsol": {"100 T nm": 0.9, "1000 T nm": 18.0}, "LAK": {"100 T nm": 1.0, "1000 T nm": 19.0}, "HSE06": {"100 T nm": 0.93, "1000 T nm": 18.0}, "r²SCAN with spin–orbit coupling": {"100 T nm": 0.83, "1000 T nm": 18.0}}, "in_r²SCAN_at_100_T_nm": {"field along x": {"current along x": 1.1, "current along y": 2.0, "current along z": 1.7}, "field along y": {"current along x": 2.0, "current along y": 1.1, "current along z": 1.7}, "field along z": {"current along x": 2.2, "current along y": 2.2, "current along z": 0.65}}}, "Fermi_surface": {"r²SCAN": {"rho_lambda_1e-16_ohm_m2": {"along a": 16.6, "along c": 11.4, "mean": 14.4}, "mean_speed_1e5_m_s": 5.86, "ballistic_conductance_1e15_S_m2": {"(0001)": 0.55, "(10-10)": 0.452, "(11-20)": 0.463, "(10-11)": 0.565}}, "PBEsol": {"rho_lambda_1e-16_ohm_m2": {"along a": 16.8, "along c": 11.1, "mean": 14.4}, "mean_speed_1e5_m_s": 5.38, "ballistic_conductance_1e15_S_m2": {"(0001)": 0.562, "(10-10)": 0.447, "(11-20)": 0.459, "(10-11)": 0.569}}, "LAK": {"rho_lambda_1e-16_ohm_m2": {"along a": 16.7, "along c": 11.7, "mean": 14.6}, "mean_speed_1e5_m_s": 5.7, "ballistic_conductance_1e15_S_m2": {"(0001)": 0.541, "(10-10)": 0.448, "(11-20)": 0.459, "(10-11)": 0.556}}, "HSE06": {"rho_lambda_1e-16_ohm_m2": {"along a": 16.5, "along c": 11.5, "mean": 14.4}, "mean_speed_1e5_m_s": 6.71, "ballistic_conductance_1e15_S_m2": {"(0001)": 0.544, "(10-10)": 0.454, "(11-20)": 0.465, "(10-11)": 0.562}}, "r²SCAN with spin–orbit coupling": {"rho_lambda_1e-16_ohm_m2": {"along a": 16.8, "along c": 11.6, "mean": 14.6}, "mean_speed_1e5_m_s": 5.8, "ballistic_conductance_1e15_S_m2": {"(0001)": 0.542, "(10-10)": 0.446, "(11-20)": 0.457, "(10-11)": 0.557}}}, "at_0_K": {"Hall_coefficient_1e-10_m3_C": {"r²SCAN": {"equal_mean_free_paths": {"field along a": 1.55, "field along c": 3.44, "mean": 2.18}, "equal_relaxation_times": {"field along a": 0.033, "field along c": 4.77, "mean": 1.61}}}, "largest_change_of_a_component_with_finer_meshes_and_sheets_in_r²SCAN": {"equal_mean_free_paths": {"1e-10_m3_C": 0.01, "percent_of_the_largest_component": 0.3}, "equal_relaxation_times": {"1e-10_m3_C": 0.003, "percent_of_the_largest_component": 0.1}}}, "copper_calculated_likewise": {"Hall_coefficient_at_295_K_1e-10_m3_C": {"with_the_phonons'_scattering": {"r²SCAN": -0.399, "PBEsol": -0.389, "RPBE": -0.477}, "equal_mean_free_paths": {"r²SCAN": -0.357, "PBEsol": -0.358, "LAK": -0.35, "HSE06": -0.375}, "equal_relaxation_times": {"r²SCAN": -0.452, "PBEsol": -0.453, "LAK": -0.444, "HSE06": -0.472}}, "transverse_magnetoresistance_at_100_T_nm_percent": {"r²SCAN": 0.027, "PBEsol": 0.027, "LAK": 0.027, "HSE06": 0.028}}, "structure_in_r²SCAN": {"conventional_cell": {"lengths_A": [5.7476, 5.7476, 4.248], "angles_deg": [90.0, 90.0, 120.0]}, "primitive_vectors_A": [[5.7476, 0.0, 0.0], [-2.8738, 4.9775, 0.0], [0.0, 0.0, 4.248]], "fractional_sites": [["La", 0.0, 0.0, 0.0], ["Ag", 0.5, 0.0, 0.5], ["Ag", 0.0, 0.5, 0.5], ["Ag", 0.5, 0.5, 0.5], ["Al", 0.3333, 0.6667, 0.0], ["Al", 0.6667, 0.3333, 0.0]]}, "notes_on_the_results": {"doubts": ["In HSE06 the program warned of a possible lower state, with a gap or unpaired spins, though true metals can get that warning too. None was searched for."]}, "run_times": ["r²SCAN relaxation of the crystal, with a search for lower electronic states, in our DFT code (6 atoms): 52 s on 32 vCPUs (Intel Xeon).", "r²SCAN Fermi sheets at 295 K, with their orbits in a magnetic field, in our DFT code (6 atoms): 527 s on 16 vCPUs (AMD EPYC 9755).", "r²SCAN Fermi sheets at 0 K, with their orbits in a magnetic field, in our DFT code, 2 runs (6 atoms): 26 to 72 s each on 16 vCPUs (AMD EPYC, AMD EPYC 9755).", "PBEsol Fermi sheets at 295 K, with their orbits in a magnetic field, in our DFT code (6 atoms): 375 s on 16 vCPUs (Intel Xeon).", "LAK Fermi sheets at 295 K, with their orbits in a magnetic field, in our DFT code (6 atoms): 221 s on 16 vCPUs (AMD EPYC).", "HSE06 Fermi sheets at 295 K, with their orbits in a magnetic field, in our DFT code (6 atoms): 160 s on 16 vCPUs (AMD EPYC).", "r²SCAN with spin–orbit coupling Fermi sheets at 295 K, with their orbits in a magnetic field, in our DFT code, in which at least one calculation stopped for want of memory: 135 s on 16 vCPUs (Intel Xeon).", "r²SCAN with spin–orbit coupling Fermi sheets at 295 K, with their orbits in a magnetic field, in our DFT code (6 atoms): 28 s on 16 vCPUs (Intel Xeon).", "r²SCAN with spin–orbit coupling Fermi sheets at 295 K, for the sum over their triangles, in our DFT code (6 atoms): 74 s on 16 vCPUs (AMD EPYC)."]}